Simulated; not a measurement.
{"material": "amorphous SiO₂/largely crystalline HfO₂ with an oxide layer of 75% Dy and 25% Ge", "family": "dipole layers between amorphous silica and largely crystalline hafnia", "design": {"dopant": "Ge", "codopant": "Dy", "share": 75}, "added_cations_1e14_per_cm2": {"Dy": 5.44, "Ge": 1.81}, "method": "Learned potentials made this structure. NEP89 quenched the two films, and PET-MAD relaxed them, and then, with every mass set to 25 u, melted the middle of the stack at 5000 K, held it at 3200 K for 4.5 ps, cooled it to 1400 K in 9 ps and then to 100 K, and relaxed it. r²SCAN in our DFT code at 500 eV (PAW, Γ point, dipole correction) then relaxed it for up to 12 steps, towards 0.12 eV/Å. Atoms tagged 0 stayed where the potentials put them, and those tagged 2 moved as one body. The undoped stacks' and crystalline oxides' values were calculated beforehand in our DFT code, with the same PAW files. A threshold shift is the vacuum step of a blank, which is the same stack with a layer of HfO₂, less this stack's. The learned potential is poor for open 4f shells, so it melted Y in place of Dy, and only the DFT relaxation tells the two apart. There Dy is trivalent, with its 4f electrons held in the core, so their levels are left out of the gap.", "check_against_measurements": "This method missed its check: for six elements, differences between mean shifts were 0.32 V off, where 0.25 was allowed and predicting no change gives 0.44. That supports a large change's direction, and not its size. The other quantities are unchecked. Measured with Dy alone, in other stacks: about −0.25 V from a 1 nm cap, of which an unknown share reached the interface (Van Elshocht et al., Journal of Vacuum Science and Technology B 27, 209, 2009). No measured shift was compared for Ge.", "limits": "There is no silicon channel, gate metal or fixed charge, and the layer was put at the interface by hand. The potentials have no explicit long-range electrostatics. PET-MAD's energies favour large dipoles more than r²SCAN's do, so it probably exaggerates differences between layers. The slab's free faces can set its gap. The melt's height is fixed by an assumed volume for each oxide, which the added thickness mostly repeats.", "note": "This is one small glass. Its step scatters from glass to glass by 0.6 to 1.2 V, depending on the layer, so only the mean of many is a prediction. A state's shares are as our DFT code divides it among the atoms, and another division would give other shares.", "caution": "Some of these results are doubtful; see the notes after them.", "zero_of_the_shifts": "The blank only adds HfO₂ to HfO₂, which should shift nothing, yet its vacuum step lies 0.26 ± 0.05 V from that of the stack with no layer, for an unknown cause. So the zero of these shifts is unsure by about that much, and those from the blank were mostly more negative than the measured ones.", "threshold_shift_of_all_cells_V": {"mean": -0.312, "standard_error": 0.073, "cells": 125, "mean_from_the_stack_with_no_layer": -0.043}, "r2SCAN": {"vacuum_step_hafnia_less_silica_eV": -1.731, "slab_gap_eV": 4.129, "highest_filled_state_shares": {"O": 0.95, "Si": 0.01, "Hf": 0.01, "Dy": 0.03, "Ge": 0.0}, "lowest_empty_state_shares": {"O": 0.4, "Si": 0.0, "Hf": 0.59, "Dy": 0.01, "Ge": 0.0}, "threshold_shift_V": 0.365, "largest_force_left_eV_per_angstrom": 0.071, "dopants": {"Dy": {"effective_coordination_number": 5.28, "oxygen_bond_angstrom": 2.253, "share_of_its_oxygens_on_Si": 0.52, "share_of_its_oxygens_on_Hf": 0.43}, "Ge": {"effective_coordination_number": 3.98, "oxygen_bond_angstrom": 1.744, "share_of_its_oxygens_on_Si": 0.71, "share_of_its_oxygens_on_Hf": 0.0}}, "Si_O_Si_bridges": 40, "oxygens_on_one_Si": 16, "O_O_bonds": 0}, "structure_from_the_learned_potentials": {"cell_angstrom": [10.5, 10.5, 29.0], "elements": "O O O O O Si Si O Si Si Si Si O O O O O O Si O O O Si O Si Si O Si Si O O O O O O Si O O O O Si O O O O Si Si Si O O O Si Si Si O O O O O O O Si O O O Si O O Si Si O O Hf O O O Hf Hf O O O O Hf O O Hf O O Hf O Hf O O O Hf O O O O O Hf Hf O O O O O O O Hf O O O O O O O Hf Hf Hf Hf O O O O O Hf O O Hf Hf O O Hf Hf O O Hf Hf O Hf Hf O O O Dy Ge Dy O O Ge Dy O O Dy O O O O O Dy Dy O O O", "tags": "000111011101001011000011101100111010001100010100101011000010011110001111122112112121112111222211122221122222211211121122211122222212112112111221111111111111111111111", "positions_angstrom": [[0.65, 7.372, 8.561], [7.923, 1.244, 8.79], [8.606, 9.774, 5.777], [5.549, 6.872, 12.883], [4.992, 1.303, 11.943], [7.784, 6.912, 9.955], [7.054, 9.508, 6.22], [6.593, 7.761, 10.58], [8.05, 2.804, 9.191], [5.272, 7.522, 11.475], [3.577, 5.791, 7.152], [4.507, 0.007, 11.019], [9.646, 9.429, 8.085], [1.666, 3.479, 5.225], [9.069, 7.851, 10.031], [0.365, 2.667, 7.323], [1.905, 6.964, 10.837], [2.928, 0.147, 10.853], [6.63, 6.561, 6.955], [2.725, 1.775, 6.847], [2.504, 6.864, 6.553], [7.392, 6.573, 8.4], [2.679, 4.507, 12.817], [1.992, 3.359, 13.777], [5.116, 4.713, 16.417], [6.426, 0.661, 8.527], [5.418, 0.299, 9.723], [9.19, 5.554, 12.283], [10.016, 9.482, 6.517], [9.395, 3.806, 5.452], [9.365, 2.98, 10.082], [8.16, 5.66, 10.981], [4.689, 9.043, 11.638], [0.58, 0.2, 6.334], [6.535, 3.017, 12.932], [1.262, 1.297, 7.336], [8.175, 3.65, 7.765], [7.003, 2.709, 5.526], [6.74, 2.885, 10.25], [4.373, 6.51, 10.526], [0.353, 3.848, 6.176], [1.536, 0.612, 8.765], [5.041, 6.431, 7.244], [7.556, 0.808, 11.809], [3.737, 4.37, 6.406], [0.188, 9.115, 14.131], [5.783, 1.675, 5.835], [3.136, 2.977, 5.841], [8.386, 5.603, 13.695], [4.432, 2.27, 5.108], [2.576, 4.531, 11.157], [7.929, 3.869, 6.179], [2.941, 5.836, 10.209], [1.424, 0.334, 10.338], [6.676, 9.743, 7.793], [6.801, 7.912, 6.05], [5.627, 1.62, 7.47], [6.175, 0.134, 5.394], [1.381, 8.485, 13.127], [0.434, 5.36, 6.793], [0.163, 8.031, 6.1], [10.278, 8.546, 9.281], [0.553, 9.459, 10.382], [5.522, 3.464, 15.441], [4.218, 4.285, 13.136], [0.928, 6.899, 7.006], [2.892, 5.455, 8.584], [7.207, 5.324, 6.068], [6.499, 2.055, 11.674], [1.274, 7.087, 12.321], [0.294, 5.215, 15.863], [10.197, 6.809, 12.276], [10.14, 2.531, 18.344], [1.556, 0.141, 21.879], [10.3, 8.246, 23.889], [6.809, 6.535, 20.221], [6.764, 7.664, 18.346], [3.303, 1.558, 22.362], [9.492, 1.972, 13.185], [1.759, 0.964, 18.182], [6.805, 0.188, 23.834], [10.309, 4.012, 19.786], [10.301, 6.806, 22.366], [5.09, 9.083, 18.09], [5.161, 3.905, 17.935], [8.638, 5.26, 19.725], [5.052, 7.921, 22.075], [9.342, 9.575, 13.322], [1.451, 10.387, 19.826], [5.229, 1.252, 18.087], [5.053, 9.394, 23.464], [8.564, 5.393, 21.88], [3.302, 0.189, 23.835], [8.549, 7.919, 22.078], [3.254, 2.537, 18.364], [2.703, 8.503, 16.751], [8.404, 6.443, 18.1], [6.799, 8.247, 23.892], [5.052, 2.672, 22.072], [6.804, 5.437, 23.834], [5.053, 4.144, 23.463], [1.472, 5.255, 19.675], [7.033, 9.249, 19.626], [10.305, 5.438, 23.839], [3.303, 5.439, 23.837], [3.303, 8.249, 23.89], [8.564, 0.141, 21.88], [1.555, 5.391, 21.88], [10.305, 0.187, 23.837], [1.295, 3.489, 15.785], [10.328, 1.336, 20.171], [8.553, 2.67, 22.077], [3.325, 6.544, 20.262], [10.32, 9.344, 19.468], [1.832, 6.465, 18.117], [1.552, 7.919, 22.079], [1.514, 3.641, 18.001], [3.404, 7.736, 18.477], [3.301, 6.809, 22.364], [6.8, 6.808, 22.366], [1.553, 9.394, 23.465], [5.043, 6.518, 18.286], [6.742, 3.996, 20.027], [10.225, 4.294, 12.16], [5.057, 0.145, 21.879], [10.305, 2.997, 23.886], [8.553, 9.393, 23.464], [6.801, 2.998, 23.888], [1.556, 2.67, 22.075], [1.555, 4.143, 23.464], [8.673, 10.388, 19.808], [3.305, 2.997, 23.889], [3.164, 9.281, 19.765], [5.034, 5.168, 19.818], [6.802, 1.56, 22.364], [10.308, 6.44, 20.272], [4.407, 0.239, 15.154], [8.556, 4.143, 23.464], [5.064, 10.432, 19.689], [6.732, 1.273, 20.242], [6.836, 2.576, 18.647], [10.304, 1.556, 22.363], [5.054, 5.394, 21.878], [3.452, 1.322, 20.127], [2.066, 5.994, 13.311], [1.857, 6.712, 15.782], [8.424, 0.578, 13.364], [6.21, 5.044, 13.744], [6.369, 5.708, 16.005], [0.896, 10.357, 14.829], [10.048, 2.627, 11.665], [6.182, 10.229, 16.235], [8.407, 1.142, 18.251], [7.364, 8.372, 16.569], [8.716, 6.524, 15.854], [7.381, 0.598, 14.724], [8.461, 3.697, 18.153], [3.614, 5.28, 16.1], [10.432, 2.299, 16.375], [10.378, 7.884, 15.18], [4.423, 2.224, 14.148], [2.464, 0.083, 16.145], [3.304, 4.036, 19.766], [0.847, 1.556, 11.215], [3.004, 2.351, 16.263]]}, "structure_after_r2SCAN": {"cell_angstrom": [10.5, 10.5, 29.0], "elements": "O O O O O Si Si O Si Si Si Si O O O O O O Si O O O Si O Si Si O Si Si O O O O O O Si O O O O Si O O O O Si Si Si O O O Si Si Si O O O O O O O Si O O O Si O O Si Si O O Hf O O O Hf Hf O O O O Hf O O Hf O O Hf O Hf O O O Hf O O O O O Hf Hf O O O O O O O Hf O O O O O O O Hf Hf Hf Hf O O O O O Hf O O Hf Hf O O Hf Hf O O Hf Hf O Hf Hf O O O Dy Ge Dy O O Ge Dy O O Dy O O O O O Dy Dy O O O", "tags": "000111011101001011000011101100111010001100010100101011000010011110001111122112112121112111222211122221122222211211121122211122222212112112111221111111111111111111111", "positions_angstrom": [[0.65, 7.372, 8.561], [7.923, 1.244, 8.79], [8.606, 9.774, 5.777], [5.642, 7.009, 12.871], [5.017, 1.37, 11.892], [7.792, 6.965, 9.931], [7.054, 9.508, 6.22], [6.619, 7.85, 10.537], [8.05, 2.811, 9.164], [5.316, 7.601, 11.449], [3.577, 5.791, 7.152], [4.509, 0.058, 11.011], [9.646, 9.429, 8.085], [1.666, 3.479, 5.225], [9.078, 7.891, 10.022], [0.365, 2.667, 7.323], [2.026, 7.1, 10.74], [2.935, 0.203, 10.852], [6.63, 6.561, 6.955], [2.725, 1.775, 6.847], [2.504, 6.864, 6.553], [7.392, 6.573, 8.4], [2.805, 4.656, 12.701], [2.148, 3.499, 13.652], [5.26, 4.902, 16.21], [6.426, 0.661, 8.527], [5.41, 0.308, 9.708], [9.321, 5.649, 12.18], [10.016, 9.482, 6.517], [9.395, 3.806, 5.452], [9.366, 3.034, 10.036], [8.187, 5.722, 10.967], [4.687, 9.095, 11.625], [0.58, 0.2, 6.334], [6.588, 3.072, 12.84], [1.262, 1.297, 7.336], [8.175, 3.65, 7.765], [7.003, 2.709, 5.526], [6.721, 2.936, 10.173], [4.455, 6.544, 10.508], [0.353, 3.848, 6.176], [1.536, 0.612, 8.765], [5.041, 6.431, 7.244], [7.585, 0.869, 11.697], [3.737, 4.37, 6.406], [0.286, 9.303, 13.953], [5.783, 1.675, 5.835], [3.136, 2.977, 5.841], [8.553, 5.686, 13.603], [4.432, 2.27, 5.108], [2.601, 4.621, 11.075], [7.929, 3.869, 6.179], [3.01, 5.915, 10.157], [1.433, 0.358, 10.334], [6.676, 9.743, 7.793], [6.801, 7.912, 6.05], [5.627, 1.62, 7.47], [6.175, 0.134, 5.394], [1.493, 8.622, 13.005], [0.434, 5.36, 6.793], [0.163, 8.031, 6.1], [10.296, 8.564, 9.276], [0.571, 9.476, 10.38], [5.672, 3.636, 15.264], [4.351, 4.466, 12.965], [0.928, 6.899, 7.006], [2.892, 5.455, 8.584], [7.207, 5.324, 6.068], [6.52, 2.107, 11.593], [1.382, 7.224, 12.208], [0.478, 5.454, 15.698], [10.312, 6.917, 12.16], [10.374, 2.712, 18.119], [1.801, 0.316, 21.605], [10.546, 8.422, 23.615], [7.029, 6.714, 19.955], [6.972, 7.84, 18.091], [3.548, 1.733, 22.088], [9.492, 2.138, 13.089], [1.947, 1.193, 17.967], [7.05, 0.363, 23.559], [10.536, 4.187, 19.553], [10.546, 6.982, 22.091], [5.296, 9.245, 17.873], [5.342, 4.085, 17.718], [8.869, 5.437, 19.454], [5.297, 8.096, 21.801], [9.434, 9.705, 13.13], [1.671, 10.557, 19.567], [5.468, 1.414, 17.81], [5.298, 9.569, 23.19], [8.809, 5.568, 21.605], [3.548, 0.364, 23.561], [8.795, 8.094, 21.803], [3.487, 2.73, 18.145], [2.857, 8.768, 16.56], [8.618, 6.631, 17.856], [7.044, 8.422, 23.618], [5.297, 2.848, 21.798], [7.049, 5.612, 23.56], [5.298, 4.319, 23.188], [1.702, 5.438, 19.412], [7.278, 9.445, 19.34], [10.551, 5.613, 23.565], [3.548, 5.614, 23.563], [3.549, 8.424, 23.615], [8.809, 0.316, 21.605], [1.8, 5.566, 21.606], [10.55, 0.362, 23.563], [1.529, 3.759, 15.638], [10.569, 1.504, 19.93], [8.798, 2.845, 21.803], [3.562, 6.734, 19.995], [10.551, 9.529, 19.173], [2.054, 6.666, 17.865], [1.797, 8.094, 21.804], [1.758, 3.865, 17.808], [3.618, 7.934, 18.239], [3.546, 6.984, 22.09], [7.045, 6.983, 22.091], [1.798, 9.569, 23.19], [5.246, 6.692, 18.015], [6.974, 4.172, 19.742], [10.359, 4.404, 12.023], [5.303, 0.32, 21.604], [10.55, 3.172, 23.612], [8.798, 9.568, 23.19], [7.046, 3.173, 23.614], [1.801, 2.845, 21.801], [1.8, 4.318, 23.19], [8.914, 10.57, 19.536], [3.55, 3.172, 23.614], [3.384, 9.471, 19.526], [5.261, 5.352, 19.552], [7.047, 1.735, 22.089], [10.543, 6.622, 19.992], [4.444, 0.379, 14.906], [8.801, 4.318, 23.189], [5.306, 10.625, 19.428], [6.969, 1.463, 19.963], [7.079, 2.761, 18.36], [10.549, 1.732, 22.088], [5.299, 5.569, 21.604], [3.704, 1.506, 19.866], [2.19, 6.142, 13.199], [2.018, 6.976, 15.577], [8.5, 0.694, 13.222], [6.382, 5.144, 13.586], [6.518, 5.874, 15.796], [0.967, 10.595, 14.57], [10.115, 2.733, 11.583], [6.204, 10.318, 15.962], [8.679, 1.356, 18.017], [7.513, 8.517, 16.308], [8.891, 6.703, 15.642], [7.492, 0.729, 14.596], [8.705, 3.896, 17.888], [3.743, 5.443, 15.894], [10.709, 2.5, 16.158], [10.513, 8.109, 15.044], [4.497, 2.416, 14.005], [2.52, 0.319, 15.909], [3.537, 4.217, 19.553], [0.866, 1.601, 11.182], [3.215, 2.54, 16.064]]}, "notes_on_the_results": {"known_limit": "Where our DFT code holds a lanthanide's 4f shell in the core, it uses pslibrary's PAW files with an added f projector. That projector was set by agreement with VASP, so a repeat in VASP isn't wholly independent. "}, "run_times": ["melt and quench of 2 cells with the learned potential PET-MAD, 64 runs (165 atoms): 2,456 to 5,057 s each on 4 vCPUs (AMD EPYC, Intel Xeon).", "r²SCAN relaxation in our DFT code, 128 runs (165 atoms): 150 to 1,393 s each on 16 vCPUs (AMD EPYC, Intel Xeon).", "HSE06 single point in our DFT code, 3 runs (165 atoms): 461 to 1,679 s each on 16 vCPUs (AMD EPYC, Intel Xeon)."]}